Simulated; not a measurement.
{"formula": "LuV0.25As0.75O4", "space_group": "I4_1/amd", "property": "random alloy", "of": {"alloy": "LuV1-xAsxO4", "x": 0.75}, "method": {"name": "r²SCAN on a special quasirandom cell of 96 atoms, at 0 K and without the entropy of mixing; the gap is HSE06's without spin–orbit coupling, self-consistent on one k-point, plus what a dense mesh adds in the end members, and with degenerate band edges averaged", "program": "The DFT code, and icet 4.0 for the arrangement"}, "notes": ["In our tests two codes' mixing energies differed by up to 1.3 meV per atom, which here would be 0.04 eV in the interaction parameter.", "The cell holds only 4 V atoms, so it is a rough stand-in for a random alloy.", "The distances are means over each shared site's 4 nearest atoms."], "caution": "Some of these results are doubtful; see the notes after them.", "values": {"band_gap_eV": 5.24, "band_gap_with_spin_orbit_eV": 5.23, "gap_type": null, "bowing_at_this_x_eV": null, "end_members_gaps_in_this_structure_eV": {"LuVO4": 4.48, "LuAsO4": 5.98}, "mixing_energy_meV_per_atom": -0.3, "interaction_parameter_eV_per_shared_site": -0.011, "formation_energy_eV_per_atom": -2.747, "density_g_per_cm3": 6.75, "volume_Å3_per_atom": 12.62, "volume_above_vegards_law_percent": 0.0, "mean_nearest_neighbour_distances_Å": {"V–O": 1.71, "As–O": 1.69}}, "structure": {"origin_choice": 2, "cell": {"a": 6.972, "c": 6.23}, "sites": [["Lu", "4a", 0, 0.75, 0.125], [{"V": 0.25, "As": 0.75}, "4b", 0, 0.25, 0.375], ["O", "16h", 0, 0.0661, 0.198]], "relaxed_in": "r²SCAN", "starting_structure": "one between the relaxed LuVO4 and LuAsO4, both begun in the structure of LuVO4, which is a measured one from the Crystallography Open Database"}, "ground_state": {"method": "r²SCAN", "program": "dft", "energy_above_hull_meV_per_atom": 0}, "notes_on_the_results": {"notes": ["The conduction bottom has only 26% of its weight at Γ, unlike an end member's, so the gap counts as neither direct nor indirect. It may be narrower in a larger cell.", "The bowing has no value, since a band edge is unlike the end members'. Taken as they stand, the gaps would give 1.96 eV.", "The structure is the supercell's average, in LuVO4's symmetry, and the atoms lie up to 0.03 Å from its sites. A learned potential took the relaxation's first steps, and DFT finished it.", "The formation energy is relative to hcp Lu (ferromagnetic in r²SCAN, unlike the real metal; the moments lower that metal by about 25 meV per Lu atom), black As (not its usual form), bcc V and O₂ molecules."], "on_the_method": {"known_error": "In our tests on 35 oxides of early transition metals to which it gave over 4 eV, HSE06's gap was always wider than the measured one, mostly an edge of absorption, by 1.0 eV on average."}}, "run_times": {"this_property": ["r²SCAN single point, 2 runs (12 atoms): 7 s (4×4×4 k-mesh, spin-polarised) and 7 s (256 k-points) on 4 vCPUs.", "r²SCAN relaxation (12 atoms, 4×4×4 k-mesh, 5 steps): 8 s on 4 vCPUs (AMD EPYC 9R45).", "r²SCAN single point with band energies, 2 runs (12 atoms, 4×4×4 k-mesh): 4 s (bands at 4 k-points) and 6 s (bands at 60 k-points) on 4 vCPUs (AMD EPYC).", "The learned potential PET-MAD, first guess at the structure, which DFT may not use (12 atoms): 12 s on 4 vCPUs (AMD EPYC).", "r²SCAN single point, 5 runs (12 atoms): from 7 s (4×4×4 k-mesh) to 10 s (256 k-points) on 4 vCPUs (AMD EPYC), summing to 43 s.", "r²SCAN relaxation, 3 runs (12 atoms): from 8 s (45 k-points, 2 steps) to 12 s (45 k-points, 7 steps) on 4 vCPUs (AMD EPYC), summing to 32 s.", "r²SCAN relaxation (96 atoms, 2×2×2 k-mesh, 4 steps): 53 s on 16 vCPUs (AMD EPYC).", "r²SCAN single point with band energies, 5 runs (12 atoms): from 5 s (2×2×2 k-mesh, bands at 3 k-points) to 13 s (4×4×4 k-mesh, bands at 60 k-points) on 4 vCPUs (AMD EPYC), summing to 39 s.", "r²SCAN single point with band energies (96 atoms, 1 k-point, bands at 6 k-points): 40 s on 16 vCPUs (AMD EPYC).", "The learned potential PET-MAD, relaxations of the shaken end members, with the choice of their supercell (96 atoms): 61 s on 4 vCPUs (AMD EPYC).", "HSE06 single point with band energies, 4 runs (12 atoms, bands at 3 k-points): from 10 s (32 k-points) to 16 s (2×2×2 k-mesh) on 16 vCPUs (AMD EPYC), summing to 54 s.", "icet and the learned potential PET-MAD, search for a special quasirandom structure, and its relaxation to start DFT from (96 atoms): 52 s on 4 vCPUs (AMD EPYC).", "r²SCAN+SOC single point with band energies, 2 runs (12 atoms, 2×2×2 k-mesh, bands at 3 k-points): 10 s each on 4 vCPUs (AMD EPYC).", "HSE06 single point with unfolded bands (96 atoms, 1 k-point, bands at 3 k-points): 26 min on 16 vCPUs (AMD EPYC).", "Together these used 7.8 vCPU-hours.", "Its runs, timed or not, include those on its pure end members."]}}